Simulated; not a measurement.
{"material": "amorphous Al₈₀Mg₁₅Si₅ oxide", "family": "amorphous high-κ oxides", "design": {"base": "Al", "second": "Si", "second_percent": 5, "third": "Mg", "third_percent": 15, "fourth": null, "fourth_percent": 0, "nitrogen": 0}, "nominal_atomic_percent": {"Al": 32.65, "Mg": 6.12, "O": 59.18, "Si": 2.04}, "method": "One cell of this glass, which learned potentials quenched from the melt and DFT then relaxed. One cell's values scatter about the glass's. Springs kept the hot anions from pairing. So fast a quench leaves more disorder than a real glass has, and the composition may really crystallise or unmix. VASP then calculated the cells in r²SCAN+rVV10 at one k-point, without spin. A cell counts as relaxed if no force is over 0.15 eV/Å. A learned potential proposes how the ions follow a strain or a field, and directions in which it slides are pinned. That can leave one cell's modulus a fifth too high. The moduli are Voigt's averages, an upper bound. Neighbours are counted within 1.32 times the cation's usual distance to its three nearest anions, and their means are over the cations. The mean bond length averages each kind of bond's median. The formation energy is from the elements' crystals and molecules, whose runs had their own cutoff and k-meshes, with no correction. The electrons' responses are plain r²SCAN's. The spectrum is of independent electrons on a finer mesh, with the empty bands raised by HSE06's shift. Tauc's line is fitted where α is 30,000 to 200,000 per cm, and no gap is given where it ends well below the cells' lowest transitions. The index is at 633 nm, from ε∞ in a finite field, with that spectrum's dispersion.", "check_against_measurements": {"summary": "Against measurements on dense films and bulk glasses of oxides and oxynitrides, this method's mean error, and its root-mean-square error in a change, were: density 1% low and 5% (45 cases); Young's modulus 18% low and 21% (29 cases); index 1% high and 3% (34 cases); dielectric constant κ 3% low and 37% (76 cases); Tauc gap 13% low and 23% (31 cases, and 1 with no value). Over amorphous materials of all sorts, they were 1% high and 2% for 50 bond lengths, and 1% high and 13% for 53 coordination numbers. No formation energy or thermal conductivity was compared.", "properties": {"density": {"bar": "met", "least_change_taken_as_resolved": "12%"}, "Young's modulus": {"bar": "missed, with an error in a change of 21% (23% among films), against a bar of 11% and 64% for predicting no change", "least_change_taken_as_resolved": "26%"}, "refractive index": {"bar": "missed, with an error in a change of 4.1% among films, against a bar of 3.5% and 19% for predicting no change", "least_change_taken_as_resolved": "7%"}, "dielectric constant κ": {"bar": "missed, with an error in a change of 37% (45% among films), against a bar of 15% and 90% for predicting no change", "least_change_taken_as_resolved": "57%"}, "Tauc gap": {"bar": "missed, with an error in a change of 23%, against a bar of 9% and 39% for predicting no change", "least_change_taken_as_resolved": "26%"}, "mean bond length": {"bar": "missed, with an error in a change of 2.7% among films, against a bar of 2% and 22% for predicting no change", "least_change_taken_as_resolved": "4%"}, "mean coordination number": {"bar": "missed, with an error in a change of 13% (15% among films), against a bar of 10% and 69% for predicting no change", "least_change_taken_as_resolved": "17%"}}}, "atoms_in_the_cell": {"Al": 32, "Mg": 6, "O": 58, "Si": 2}, "density_g_per_cm3": 3.079, "youngs_modulus_gpa": 146.704, "mean_coordination": 4.475, "mean_bond_length_angstrom": 1.827, "formation_energy_ev_per_atom": -3.183, "static_dielectric_constant": 8.65, "refractive_index": 1.66, "tauc_gap_ev": 5.577, "bulk_modulus_gpa": 110.722, "shear_modulus_gpa": 57.344, "electronic_dielectric_constant": 2.717, "hse06_gap_between_levels_at_gamma_ev": 5.167, "failures": [], "structure_from_the_learned_potential": {"cubic_cell_side_angstrom": 10.256, "positions_angstrom": {"Al": [[8.516, 0.21, 2.071], [5.859, 9.731, 1.037], [2.032, 3.957, 0.684], [0.145, 4.568, 4.581], [2.567, 3.148, 6.137], [4.032, 4.402, 8.353], [2.946, 5.095, 3.822], [2.66, 9.346, 0.428], [7.964, 6.968, 1.111], [7.304, 5.228, 8.664], [0.732, 8.666, 2.317], [3.404, 8.452, 7.816], [4.339, 2.817, 2.346], [5.507, 6.494, 6.665], [9.942, 2.633, 6.774], [8.574, 3.154, 2.55], [7.987, 7.73, 6.512], [0.494, 5.791, 2.262], [4.359, 0.899, 8.946], [9.819, 7.77, 4.342], [5.953, 4.096, 4.562], [5.811, 5.395, 1.267], [8.201, 8.947, 9.651], [10.142, 6.277, 9.293], [6.169, 9.779, 6.863], [5.565, 10.008, 3.781], [6.607, 7.011, 3.994], [9.308, 3.265, 9.741], [6.124, 2.654, 7.576], [3.983, 7.736, 2.473], [2.79, 8.121, 5.136], [2.775, 6.486, 0.341]], "Mg": [[1.159, 1.599, 1.891], [0.028, 0.466, 4.391], [8.679, 0.511, 7.689], [1.064, 1.301, 8.874], [6.537, 2.532, 0.142], [7.48, 1.87, 5.156]], "O": [[0.68, 7.121, 8.025], [1.204, 9.99, 1.258], [2.973, 7.938, 9.468], [9.416, 9.364, 3.175], [9.051, 7.458, 9.961], [0.494, 6.221, 4.184], [9.676, 7.21, 2.127], [9.415, 3.924, 5.789], [9.425, 2.141, 8.404], [9.249, 1.226, 5.88], [8.152, 7.334, 4.698], [6.757, 1.057, 7.581], [2.766, 0.432, 9.477], [8.63, 0.101, 0.328], [7.748, 9.035, 7.916], [3.507, 1.761, 5.664], [4.631, 9.751, 7.831], [3.391, 4.484, 6.783], [6.918, 8.405, 0.571], [4.188, 9.255, 1.419], [2.212, 7.739, 1.643], [9.408, 1.596, 2.8], [9.835, 4.331, 2.853], [4.372, 6.424, 1.302], [3.326, 6.838, 3.952], [6.438, 0.202, 5.196], [3.732, 9.591, 4.551], [5.44, 3.671, 1.273], [1.83, 4.016, 4.734], [6.215, 3.176, 5.976], [7.206, 3.225, 3.634], [4.536, 2.616, 8.439], [5.405, 5.491, 8.168], [0.115, 9.809, 8.292], [9.192, 4.863, 9.015], [1.368, 2.444, 7.185], [6.75, 0.192, 2.425], [1.234, 8.609, 4.113], [2.853, 2.606, 1.496], [7.061, 3.478, 8.765], [4.48, 1.266, 3.276], [7.587, 6.257, 7.293], [0.957, 5.766, 0.369], [5.578, 0.824, 10.217], [3.102, 4.835, 9.791], [6.958, 6.161, 2.462], [2.016, 8.921, 6.703], [0.705, 2.867, 0.169], [3.844, 7.315, 6.555], [9.708, 8.404, 6.131], [4.388, 4.037, 3.672], [1.762, 1.122, 3.769], [5.874, 5.781, 5.039], [5.541, 8.25, 3.328], [7.052, 5.762, 0.085], [2.138, 5.014, 2.231], [8.246, 3.047, 0.861], [6.226, 8.102, 6.207]], "Si": [[0.543, 8.571, 7.36], [3.234, 0.905, 4.36]]}}, "structure_relaxed_by_dft": {"cubic_cell_side_angstrom": 10.244, "positions_angstrom": {"Al": [[8.495, 0.21, 2.08], [5.863, 9.717, 1.02], [2.045, 3.96, 0.66], [0.134, 4.592, 4.581], [2.591, 3.215, 6.155], [4.117, 4.423, 8.349], [2.935, 5.099, 3.793], [2.658, 9.34, 0.446], [7.971, 6.958, 1.075], [7.379, 5.225, 8.637], [0.703, 8.646, 2.294], [3.315, 8.517, 7.803], [4.355, 2.808, 2.328], [5.182, 6.439, 6.546], [9.943, 2.647, 6.782], [8.567, 3.135, 2.564], [7.958, 7.663, 6.553], [0.483, 5.783, 2.223], [4.347, 0.91, 8.925], [9.76, 7.787, 4.347], [5.935, 4.056, 4.543], [5.812, 5.391, 1.244], [8.241, 8.95, 9.627], [10.111, 6.257, 9.195], [6.163, 9.693, 6.904], [5.544, 9.966, 3.787], [6.595, 6.966, 3.969], [9.328, 3.19, 9.781], [6.131, 2.636, 7.552], [3.968, 7.72, 2.467], [2.705, 8.159, 5.099], [2.764, 6.492, 0.316]], "Mg": [[1.178, 1.612, 1.9], [0.042, 0.451, 4.393], [8.654, 0.511, 7.654], [1.054, 1.281, 8.872], [6.539, 2.523, 0.125], [7.453, 1.796, 5.153]], "O": [[0.75, 7.123, 7.984], [1.202, 9.991, 1.269], [2.973, 7.956, 9.457], [9.377, 9.337, 3.175], [9.077, 7.459, 9.933], [0.446, 6.244, 4.167], [9.655, 7.197, 2.088], [9.409, 3.924, 5.787], [9.423, 2.113, 8.402], [9.258, 1.233, 5.88], [8.092, 7.344, 4.722], [6.739, 1.037, 7.558], [2.756, 0.423, 9.459], [8.617, 0.117, 0.341], [7.715, 9.034, 7.908], [3.503, 1.808, 5.678], [4.594, 9.754, 7.805], [3.504, 4.551, 6.749], [6.934, 8.402, 0.559], [4.193, 9.25, 1.433], [2.206, 7.742, 1.636], [9.398, 1.58, 2.83], [9.825, 4.322, 2.845], [4.363, 6.413, 1.298], [3.29, 6.844, 3.943], [6.448, 0.081, 5.217], [3.709, 9.602, 4.552], [5.451, 3.666, 1.256], [1.833, 4.071, 4.762], [6.201, 3.127, 5.945], [7.184, 3.189, 3.623], [4.533, 2.625, 8.41], [5.501, 5.527, 8.056], [0.055, 9.771, 8.336], [9.234, 4.779, 9.13], [1.39, 2.518, 7.215], [6.73, 0.17, 2.434], [1.2, 8.626, 4.099], [2.872, 2.611, 1.481], [7.042, 3.481, 8.739], [4.498, 1.28, 3.296], [8.095, 6.251, 7.46], [0.987, 5.771, 0.317], [5.563, 0.824, 10.198], [3.15, 4.841, 9.759], [6.961, 6.145, 2.442], [1.952, 9.036, 6.687], [0.73, 2.823, 0.192], [3.655, 7.352, 6.517], [9.664, 8.429, 6.123], [4.371, 4.031, 3.652], [1.764, 1.154, 3.779], [5.835, 5.748, 5.015], [5.512, 8.21, 3.355], [7.043, 5.759, 0.059], [2.122, 5.005, 2.215], [8.236, 2.98, 0.88], [6.162, 7.939, 6.37]], "Si": [[0.51, 8.577, 7.348], [3.239, 0.94, 4.376]]}}, "run_times": ["melt and quench on the learned potential PET-MAD-S 1.6 (with VASP's single points, to correct its pressure), 6 runs (98 atoms): 4,483 to 6,555 s each on 4 vCPUs (AMD EPYC).", "r²SCAN+rVV10 relaxation in VASP, 6 runs (98 atoms): 171 to 435 s each on 16 vCPUs (AMD EPYC, Intel Xeon).", "r²SCAN response to a field in VASP, 4 runs (98 atoms): 378 to 953 s each on 16 vCPUs (AMD EPYC, Intel Xeon).", "r²SCAN+rVV10 force constants in VASP, 4 runs (98 atoms): 322 to 753 s each on 16 vCPUs (AMD EPYC, Intel Xeon).", "r²SCAN+rVV10 elastic constants in VASP, 5 runs (98 atoms): 548 to 1,049 s each on 16 vCPUs (AMD EPYC, Intel Xeon).", "HSE06 levels in VASP, 4 runs (98 atoms): 70 to 149 s each on 16 vCPUs (AMD EPYC, Intel Xeon).", "r²SCAN optical spectrum in VASP, 4 runs (98 atoms): 232 to 428 s each on 16 vCPUs (AMD EPYC, Intel Xeon).", "r²SCAN+rVV10 elastic constants in VASP, with no result: 816 s on 16 vCPUs (Intel Xeon)."]}